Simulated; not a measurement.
{"formula": "CsY(CO3)2", "space_group": "C2/c", "property": "spin–orbit splittings at the band edges", "method": {"name": "r²SCAN with spin–orbit coupling", "program": "dft", "known_error": "In our tests on 11 semiconductors with no atom heavier than tellurium, r²SCAN's split-off energies were typically 5% under the measured ones (in Carrier and Wei, arXiv:cond-mat/0403409), while its gaps are usually too narrow, and its spin splittings have had only one test against measurement (Sakano et al., arXiv:1205.3005)."}, "notes": ["The bands, and so the gap, were made self-consistent with spin–orbit coupling, with no atom moved.", "The crystal has an inversion, which with time reversal keeps every level twofold, so no band's spins are split.", "Coordinates of k are in the reciprocal axes of the conventional cell.", "The remaining notes are on the crystal's structure and ground state.", "The gap in r²SCAN is typically 20 to 30% too narrow, by our tests."], "caution": "The crystal's structure or ground state is in some doubt; see the notes after the results.", "structure": {"cell": {"a": 9.031, "b": 9.225, "c": 7.325, "beta": 111.06}, "sites": [["Cs", "4e", 0, 0.0959, 0.25], ["Y", "4e", 0, 0.5939, 0.25], ["C", "8f", 0.2186, 0.3713, 0.2352], ["O", "8f", 0.0825, 0.378, 0.0902], ["O", "8f", 0.1767, 0.2227, 0.7566], ["O", "8f", 0.2389, 0.4657, 0.3708]], "relaxed_in": "r²SCAN", "starting_structure": "a calculated one from the Alexandria database"}, "values": {"r²SCAN_gap_without_the_coupling_eV": 4.86, "r²SCAN_gap_with_the_coupling_eV": 4.86, "valence_top_at": "zone-boundary point k = (0, 1, 0)", "conduction_bottom_at": "zone-boundary point k = (0, 1, 0)", "valence_spin_splitting_meV": 0, "valence_spin_splitting_coefficient_α_eV_Å": 0, "conduction_spin_splitting_meV": 0, "conduction_spin_splitting_coefficient_α_eV_Å": 0}, "ground_state": {"method": "r²SCAN", "program": "dft", "energy_above_hull_meV_per_atom": 12, "magnetic_order": "none"}, "notes_on_the_results": {"notes": ["Without the coupling, neither edge is a threefold level that lies clear of the other bands, so no split-off energy is given.", "The remaining notes are on the crystal's structure and ground state.", "The crystal lies 12 meV per atom above another structure of this formula, one built by analogy with a form of CsGdC₂O₆, in space group P-1."]}, "run_times": {"this_property": ["r²SCAN+SOC single point with band energies (20 atoms, 45 k-points, with a search for the band edges over many further k-points): 16 s on 16 vCPUs (AMD EPYC)."]}}